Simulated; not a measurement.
{"formula": "Ag2MnP2S6", "space_group": "C2/c", "property": "electric field gradients and quadrupole couplings", "method": {"name": "r²SCAN+rVV10", "program": "dft", "known_error": "In our tests on 74 crystals, none a known magnet or with a U, 83 quadrupole couplings lay typically 10% from the measured ones, but small ones can be far off, and in four salts with nearly degenerate d orbitals Fe's Mössbauer splittings were mostly 1.6 to 3 times too large."}, "notes": ["The gradients are for atoms at rest. Vzz is the tensor's principal value of largest size. A coupling is the size of eQVzz/h, for the isotope's tabulated quadrupole moment Q (Stone, IAEA, INDC(NDS)-0833, 2021). A site's number counts its element's sites in the structure's order.", "The gradients are those of the magnetic state, whose order, uneven filling of the orbitals or slight distortion can give a site a gradient or an asymmetry that the structure's symmetry forbids. Where it makes a site's atoms differ, the largest is given. An NQR line leaves out the hyperfine field of that order, which would split it.", "The remaining notes are on the crystal's structure and ground state.", "Without a U, the gap in r²SCAN+rVV10 of a compound with moments on an open d shell can be several times too narrow.", "r²SCAN+rVV10 can choose the wrong magnetic order, or give one to a crystal that really has none."], "caution": "Some of these results are doubtful; see the notes after them.", "structure": {"cell": {"a": 6.319, "b": 10.925, "c": 13.271, "beta": 98.62}, "sites": [["Ag", "8f", 0.0413, 0.082, 0.3657], ["Mn", "4e", 0, 0.4176, 0.25], ["P", "8f", 0.0301, 0.2507, 0.8355], ["S", "8f", 0.064, 0.4179, 0.62], ["S", "8f", 0.1505, 0.1127, 0.6179], ["S", "8f", 0.1506, 0.2777, 0.1231]], "relaxed_in": "r²SCAN+rVV10", "starting_structure": "a guess, made by putting other elements into another crystal's structure, and relaxing or resizing it with learned potentials"}, "values": {"sites": {"Ag": {"Vzz_1e21_V_per_m2": 13.2, "asymmetry": 0.03}, "Mn": {"Vzz_1e21_V_per_m2": 1.84, "asymmetry": 1.0, "isotope": "55Mn", "quadrupole_coupling_size_MHz": 14.7, "highest_NQR_line_MHz": 3.88}, "P": {"Vzz_1e21_V_per_m2": -0.87, "asymmetry": 0.28}, "S1": {"Vzz_1e21_V_per_m2": 17.8, "asymmetry": 0.21, "isotope": "33S", "quadrupole_coupling_size_MHz": 29.9, "highest_NQR_line_MHz": 15.1}, "S2": {"Vzz_1e21_V_per_m2": 17.6, "asymmetry": 0.15, "isotope": "33S", "quadrupole_coupling_size_MHz": 29.5, "highest_NQR_line_MHz": 14.8}, "S3": {"Vzz_1e21_V_per_m2": 17.8, "asymmetry": 0.23, "isotope": "33S", "quadrupole_coupling_size_MHz": 29.9, "highest_NQR_line_MHz": 15.1}}}, "ground_state": {"method": "r²SCAN+rVV10", "program": "dft", "energy_above_hull_meV_per_atom": 0, "magnetic_order": "antiferromagnetic"}, "notes_on_the_results": {"notes": ["By Löwdin's projections, Mn's d orbitals hold 5.34 electrons, and dxy + dx²−y² − (dxz + dyz)/2 − dz² is +0.02, with z along the axis of Vzz. These counts move charge from anions to cations, so they compare only between sites with like neighbours, and to about 0.03 electron. A positive imbalance makes Vzz more positive, but uneven p orbitals, which aren't counted, often outweigh it.", "Where the asymmetry is near 1, Vzz's sign and axis say little."]}, "run_times": {"this_property": ["r²SCAN+rVV10 single point with electric field gradients (44 atoms, 48 k-points, spin-polarised): 67 s on 16 vCPUs (AMD EPYC).", "r²SCAN+rVV10 single point (44 atoms, 48 k-points, spin-polarised): 1.7 min on 16 vCPUs (AMD EPYC).", "Together these used 45 vCPU-minutes."]}}